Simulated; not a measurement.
{"property": "core-level binding energies and their shifts (XPS)", "surface": "hydroxylated α-Al₂O₃(0001), with 15.3 bridging OH per nm²", "species": "What this step leaves on the surface.", "step": "Later ligand exchange, on hydroxylated α-Al₂O₃(0001), with 15.3 bridging OH per nm²: first TiCl₄ binds at O–H and loses Cl as HCl; and in this step the grafted group loses Cl as HCl to another O–H", "equation": "O–H* + O–TiCl₃* → (O)₂TiCl₂* + HCl", "notation": "A star marks what is bound to the surface. The atoms before a grafted atom count the surface's hydrogens that its ligands have taken, and it may be bonded to more.", "molecules": ["TiCl₄, titanium tetrachloride", "HCl, hydrogen chloride"], "structure_from": "r²SCAN+rVV10 in our DFT code relaxed it, after a search with a learned potential. Nothing here shows that the step occurs, and the product may have lower forms.", "series": ["Core levels after a step on several surfaces: first TiCl₄ binds at X–H and loses Cl as HCl; and in this step the grafted group loses Cl as HCl to another X–H, changing the surface", "Core levels after a step on hydroxylated α-Al₂O₃(0001), with 15.3 bridging OH per nm²: first MCl₄ binds at O–H and loses Cl as HCl; and in this step the grafted group loses Cl as HCl to another O–H, changing the central atom M", "Core levels after a step on hydroxylated α-Al₂O₃(0001), with 15.3 bridging OH per nm²: first TiL₄ binds at O–H and loses L as HL; and in this step the grafted group loses L as HL to another O–H, changing the ligand L", "Core levels after a step on hydroxylated α-Al₂O₃(0001), with 15.3 bridging OH per nm²: TiCl₄ loses one Cl after another, the first as it arrives from the gas, changing the number of ligands already lost"], "slab": "The slab was cut from the bulk crystal, with 4 Al–O₃–Al layers, of which the lowest is held. Each outer Al was replaced by three H. Its back is bare and relaxed. Here its cell has 49 Al, 84 O, 19 H, Ti and 2 Cl in all, on 1.37 nm², which makes 0.73 of the added species per nm².", "definition": "A binding energy is the energy that takes one electron out of that atom's core shell, with the other electrons relaxed and the nuclei held, as in the main line of an X-ray photoelectron spectrum (XPS). It counts from the clean face's vacuum level, with the substrate's own lines held where they are on the clean face, as spectra are aligned in practice. A measured spectrum counts from the sample's Fermi level, and so lies several eV lower, so it's the distances between the lines here, the substrate's included, that compare with one. A shift is this line less the other, so that a positive one is a higher binding energy. Its initial-state part is the change in the depth of the shell's Kohn–Sham level without a hole, and its final-state part is the rest, which is negative where the hole is better screened. Satellites, multiplets and vibrations are left out.", "method": "Plane-wave PAW DFT in VASP 6.6.1, in r²SCAN, HSE06 and PBEsol, all on that one structure, with a cutoff of 450 eV, real-space projectors, Gaussian smearing of 0.05 eV, the Γ point, and the Coulomb kernel cut off across the vacuum. The PAW files are Al_GW, O, H, Ti_sv and Cl_GW. Each energy is the difference of two self-consistent total energies, with and without the hole (ΔSCF). The hole is spherical and has no spin, and the rest of the core is frozen. The runs have no spin. The electron leaves the slab. Our own classical correction turns the thin slab, with a hole in every cell, into a thick solid with one hole. It treats the hole as a charge in a layered dielectric (after Komsa and Pasquarello, Phys. Rev. Lett. 110, 095505, 2013), whose permittivity is the slab's own answer to a field in r²SCAN. With a hole the bands' fillings are held, with few or no empty bands, so VASP's warnings of too few bands and of their order are expected. The energy is minimised until a step gains under 3 meV, or for at most 16 steps (twice, if those still gain over 30), in PBEsol from the ground state's orbitals, and then in each other functional from the last one's. That aims at the state which grows out of the ground state, though where the hole pulls an empty level down, electrons can drift into it. Charges are Bader's, from critic2, and count the hole's own. They're only a rough guide to a shift, since a hole makes its atom's basin swell, and the border between two atoms of one element moves easily. So a species' gain of Bader electrons overstates what the hole draws from the slab, most of all where its atom is bonded to the surface. A bond here is a distance within about 0.4 Å of the sum of two covalent radii.", "scale": "The calculation gives only differences, so each functional is made to match one measured line of each element, which no shift depends on: Ti 2p3/2 at 453.8 eV from the Fermi level in titanium (as given by the X-Ray Data Booklet), with HSE06 made to match r²SCAN on TiCl4 gas instead; Cl 2p3/2 at 207.39 eV in HCl gas (as given by Beach, 1985); O 1s at 539.9 eV in H2O gas (as given by Ozaki et al., 2016); Al 2p3/2 at 72.7 eV from the Fermi level in aluminium (as given by Preobrajenski et al., 2021), with HSE06 made to match r²SCAN on AlCl3 gas instead. ", "known_errors": "Our lab check was on OH, water and small molecules on oxides, half of them on TiO₂. r²SCAN missed 14 measured shifts between two lines of one element in one sample by 0.30 eV on average, or 11% of their mean size (HSE06 by 0.31 eV and PBEsol by 0.29 eV), and by 1.1 at most, and had the right sign in 14 of the 14 of 0.2 eV or more. It missed 4 distances between lines of unlike elements by 0.34 eV on average, or 0.16% (HSE06 by 0.26 eV and PBEsol by 0.53 eV), and by 0.5 at most. That met our own marks. It had no case like this one, with such a species on this sort of substrate, so these values' errors may be larger. A transition metal's own line in a compound is less sure: r²SCAN missed 6 measured shifts of Ti, Cr, Fe and Co between gases by 0.45 eV on average, or 18% (HSE06 by 0.30 eV). The scale of Ti and Al is set in a metallic crystal, and carries over to other materials less well. On such scales r²SCAN's binding energies of gases were off from measurements by -0.1 to +0.1 eV for Sn, -1.2 to -0.3 eV for Ti, -1.1 to -0.3 eV for Cr, +0.3 to +0.4 eV for Fe and +0.2 to +0.9 eV for Co (at most 0.3%), and no other element was tested. A distance between such a line and another element's has that error too, and shifts between like compounds should be surer. On the molecules by which we chose the PAW files, r²SCAN's shifts differed on average from those of all-electron PySCF, whose whole core relaxes, by 0.09 eV for Ti (3%; 3 molecules; 0.10 eV in the final-state part alone), 0.09 eV for Cl (3%; 7 molecules; 0.03 eV in the final-state part alone), 0.03 eV for O (2%; 8 molecules; 0.05 eV in the final-state part alone) and 0.15 eV for Al (6%; 6 molecules; 0.09 eV in the final-state part alone). In tests on a few insulators and semiconductors, a line moved by 0.03 eV on average and 0.16 at most with the holes twice as far apart, at the same coverage (21 holes, in PBEsol); by 0.03 eV on average and 0.10 at most with a thicker slab (9 holes, in PBEsol); by 0.01 eV on average and 0.08 at most with a finer k-mesh (15 holes, in PBEsol); by 0.03 eV on average and 0.13 at most with a cutoff of 600 eV and exact projectors (9 holes, in r²SCAN). Between our thin slabs of one compound, the distance of the substrate's own lines from each other varies by up to about 0.4 eV (0.7 in SrTiO₃). No shift of a surface species from a free molecule was checked against measurements, and such a one also has the error of the face's vacuum level. The lines are for this coverage, and include the field of the species in the other cells. In three PBEsol tests outside metals, a quarter of the coverage moved a line by 0.14 to 0.37 eV, or 14 to 27% of the species' change to the vacuum level. A line also depends on its structure: bonds 0.02 Å shorter moved one molecule's Hf 4f by 0.22 eV.", "substrate": {"about": "Its own lines are of a hole on one atom near the clean slab's middle, which is only 4 Å under its outermost atoms, moved by their initial-state shifts to the mean of that element's atoms there.", "binding_energy_eV": {"Al 2p3/2": {"r²SCAN": 77.52, "HSE06": 77.42, "PBEsol": 77.28}, "O 1s": {"r²SCAN": 534.24, "HSE06": 534.16, "PBEsol": 534.34}}, "standard_deviation_of_those_atoms'_levels_in_r²SCAN_eV": {"Al": 0.13, "O": 0.04}, "electronic_permittivity_in_the_slab's_middle_in_r²SCAN": 3.1, "change_of_the_vacuum_level_from_the_clean_face's_in_r²SCAN_eV": 1.38}, "lines": [{"line": "Ti 2p3/2", "atom": "Ti1", "which_is": "Ti in Cl2Ti, bonded to 2 Cl, and to 3 O of the surface", "atoms_like_it_with_itself": 1, "bond_lengths_ang": {"Cl": [2.34, 2.39], "surface O": [1.77, 1.78, 2.1]}, "height_over_the_clean_face's_outermost_heavy_atom_ang": 1.0, "doubt": "Its energy was slow to settle, probably as electrons drifted into a level that the hole pulls down. So every functional's value may include some or all of that transfer, and a measured line may be split, or lie higher. ", "binding_energy_eV": {"r²SCAN": 461.62, "HSE06": 461.79, "PBEsol": 461.21}, "shifts": [{"from": "free TiCl4's Ti bonded to 4 Cl", "eV": {"r²SCAN": -3.34, "HSE06": -3.17, "PBEsol": -3.35}, "initial-state_part_in_r²SCAN_eV": -2.31, "final-state_part_in_r²SCAN_eV": -1.03}], "in_r²SCAN": {"bader_charge_without_and_with_the_hole_e": [2.19, 1.96], "species'_gain_of_bader_electrons_with_the_hole": 0.81, "correction_for_the_hole's_images_already_included_eV": 2.27}}, {"line": "Cl 2p3/2", "atom": "Cl2", "which_is": "Cl in Cl2Ti, bonded to Ti", "atoms_like_it_with_itself": 2, "bond_lengths_ang": {"Ti": [2.39]}, "hydrogen_bonds": ["accepted from O, 2.47 Å from the H"], "height_over_the_clean_face's_outermost_heavy_atom_ang": 2.7, "binding_energy_eV": {"r²SCAN": 202.32, "HSE06": 202.35, "PBEsol": 202.36}, "shifts": [{"from": "free TiCl4's Cl bonded to Ti", "eV": {"r²SCAN": -3.71, "HSE06": -3.72, "PBEsol": -3.67}, "initial-state_part_in_r²SCAN_eV": -2.97, "final-state_part_in_r²SCAN_eV": -0.74}], "in_r²SCAN": {"bader_charge_without_and_with_the_hole_e": [-0.68, 0.05], "species'_gain_of_bader_electrons_with_the_hole": 0.27, "range_of_the_like_atoms'_initial-state_shifts_from_this_one_eV": [0.0, 0.22], "correction_for_the_hole's_images_already_included_eV": 2.47}}, {"line": "O 1s", "atom": "O3", "which_is": "surface O bonded to H and 2 Al, and to Ti of the species", "atoms_like_it_with_itself": 1, "bond_lengths_ang": {"H": [0.97], "Al": [1.87, 2.07], "species Ti": [2.1]}, "height_over_the_clean_face's_outermost_heavy_atom_ang": 0.0, "binding_energy_eV": {"r²SCAN": 536.25, "HSE06": 536.23, "PBEsol": 536.21}, "shifts": [{"from": "the substrate's own line", "eV": {"r²SCAN": 2.01, "HSE06": 2.08, "PBEsol": 1.87}, "initial-state_part_in_r²SCAN_eV": 1.67, "final-state_part_in_r²SCAN_eV": 0.34}], "in_r²SCAN": {"bader_charge_without_and_with_the_hole_e": [-1.46, -0.92], "correction_for_the_hole's_images_already_included_eV": 2.24}}, {"line": "O 1s", "atom": "O4", "which_is": "surface O bonded to 2 Al, and to Ti of the species", "atoms_like_it_with_itself": 2, "bond_lengths_ang": {"Al": [1.86, 1.96], "species Ti": [1.78]}, "height_over_the_clean_face's_outermost_heavy_atom_ang": 0.0, "binding_energy_eV": {"r²SCAN": 534.32, "HSE06": 534.28, "PBEsol": 534.43}, "shifts": [{"from": "the substrate's own line", "eV": {"r²SCAN": 0.08, "HSE06": 0.13, "PBEsol": 0.08}, "initial-state_part_in_r²SCAN_eV": 0.58, "final-state_part_in_r²SCAN_eV": -0.5}], "in_r²SCAN": {"bader_charge_without_and_with_the_hole_e": [-1.33, -0.82], "range_of_the_like_atoms'_initial-state_shifts_from_this_one_eV": [0.0, 0.35], "correction_for_the_hole's_images_already_included_eV": 2.25}}], "agreement_of_the_functionals": {"shifts_whose_sign_they_agree_on": 3, "shifts_whose_sign_they_disagree_on": 0, "other_shifts_within_0.1_eV_of_zero_in_one_or_more": 1, "their_mean_span": "0.12 eV, or 5% of the shifts' mean size"}, "clean_face's_top_atoms'_binding_energies_in_r²SCAN_eV": ["O bonded to H and 2 Al, 0.0 Å deep: 535.89", "O bonded to 4 Al, 2.2 Å deep: 534.48"], "structure": {"about": "In Å, with z along the outward normal. The atoms with lines are numbered, and the rest of the species and the slab's nearest atoms follow.", "cell_ang": [[12.576, 0.0, 0.0], [-6.288, 10.891, 0.0], [0.0, 0.0, 20.0]], "atoms": ["Ti1 0.00 0.00 0.00", "Cl2 1.13 -1.21 1.72", "O3 1.79 -0.59 -0.94", "O4 -0.02 1.48 -0.99", "Cl -1.47 0.76 1.66", "H 2.25 -0.98 -0.18", "O -1.02 -1.09 -0.94", "Al -1.55 1.99 -1.92", "Al 2.95 0.51 -1.91", "Al 1.15 2.55 -2.15", "Al 2.05 -2.16 -2.25", "H -2.60 0.78 -0.13", "H 1.07 -2.86 -0.11", "O 2.53 1.99 -0.99", "O -0.44 2.96 -3.12", "O 3.41 -2.64 -1.01", "O 3.21 -0.98 -3.13", "O 0.89 -3.07 -1.04", "O -1.29 0.56 -3.16", "O 1.55 0.94 -3.12", "O 0.90 3.99 -1.00", "O 4.46 0.00 -1.04", "O -2.73 0.90 -1.08", "O -1.92 3.51 -0.98", "O 0.47 -1.69 -3.13", "H 4.17 -2.04 -0.97", "H -0.01 4.30 -0.91", "H -2.18 3.29 -0.08", "H 4.60 0.25 -0.12"]}, "run_times": ["the ground state of a slab in VASP, in PBEsol and then r²SCAN and then HSE06, with its answer to a field (155 atoms): 1,328 s on 16 vCPUs (Intel Xeon).", "a core hole of a slab in VASP, in PBEsol and then r²SCAN and then HSE06, 4 runs (155 atoms): 1,009 to 1,314 s each on 16 vCPUs (AMD EPYC, Intel Xeon)."]}